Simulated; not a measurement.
{"formula": "BaTa2F12", "space_group": "P1", "property": "elastic stiffness", "method": {"name": "r²SCAN, from the stresses under strains of about 1% with the atoms relaxed, at 0 K", "program": "dft", "known_error": "In our tests of r²SCAN on semiconductors and insulators without moments, the bulk modulus was typically 6% from the measured one (167 crystals), and the shear modulus 4%, mostly too high (57)."}, "notes": ["The constants are the independent ones, in Voigt's notation, with x along a and y in the plane of a and b.", "The first three moduli are a polycrystal's, as Hill's means of Reuss's and Voigt's bounds, and they give the sound speeds and the Debye temperature. The hydrostatic bulk modulus is a single crystal's, in the limit of zero pressure. The minimum conductivity is Cahill's estimate of what vibrations alone would carry in the same solid fully disordered, at high temperature, and isn't the crystal's.", "An elastically stable crystal can still have unstable vibrations.", "The values leave out spin–orbit coupling.", "The remaining notes are on the crystal's structure and ground state.", "The gap of a halide in r²SCAN is typically 25 to 35% too narrow, by our tests.", "With spin–orbit coupling a gap in r²SCAN is usually too narrow, so it needn't be nearer the real one than the gap without."], "caution": "Some of these results are doubtful; see the notes after them.", "values": {"bulk_modulus_GPa": 19.5, "shear_modulus_GPa": 7.8, "young_modulus_GPa": 20.6, "poisson_ratio": 0.32, "elastically_stable": true, "elastic_constants_GPa": {"C11": 26.1, "C12": 14.6, "C13": 13.7, "C22": 26.6, "C23": 17.6, "C33": 50.0, "C44": 14.3, "C55": 7.8, "C66": 4.5, "C14": -1.3, "C15": 4.4, "C16": 0.0, "C24": 3.4, "C25": 2.9, "C26": 1.4, "C34": 2.3, "C35": 6.0, "C36": -3.0, "C45": -2.5, "C46": 0.3, "C56": -0.3}, "density_g_per_cm3": 4.86, "hydrostatic_bulk_modulus_GPa": 17.4, "bulk_modulus_bounds_GPa": [17.4, 21.6], "shear_modulus_bounds_GPa": [6.4, 9.1], "universal_anisotropy_index": 2.3, "bulk_over_shear_modulus": 2.51, "young_moduli_along_x_y_z_GPa": [16.5, 14.4, 32.5], "linear_compressibilities_along_x_y_z_per_TPa": [26.2, 22.1, 9.43], "longitudinal_sound_speed_km_per_s": 2.48, "transverse_sound_speed_km_per_s": 1.26, "mean_sound_speed_km_per_s": 1.42, "debye_temperature_K": 166, "minimum_lattice_thermal_conductivity_W_per_m_K": 0.43}, "structure": {"cell": {"a": 5.709, "b": 5.693, "c": 8.737, "alpha": 79, "beta": 85.67, "gamma": 62.99}, "sites": [["Ba", "1a", 0, 0, 0], ["Ta", "1a", 0.36, 0.2672, 0.2193], ["Ta", "1a", 0.3335, 0.4611, 0.6353], ["F", "1a", 0.0033, 0.7026, 0.552], ["F", "1a", 0.1276, 0.1259, 0.3004], ["F", "1a", 0.2295, 0.622, 0.2594], ["F", "1a", 0.1741, 0.2533, 0.7581], ["F", "1a", 0.4461, 1.0127, 0.0739], ["F", "1a", 0.2744, 0.6879, 0.7814], ["F", "1a", 0.3807, 0.239, 0.4725], ["F", "1a", 0.5485, 0.4077, 0.0588], ["F", "1a", 0.5295, 0.6024, 0.5055], ["F", "1a", 0.7087, 0.0223, 0.2817], ["F", "1a", 0.651, 0.1984, 0.7484], ["F", "1a", 1.0733, 0.4689, 0.0595]], "relaxed_in": "r²SCAN", "starting_structure": "a calculated one from the Open Quantum Materials Database"}, "ground_state": {"method": "r²SCAN", "program": "dft", "energy_above_hull_meV_per_atom": 25, "magnetic_order": "none"}, "notes_on_the_results": {"notes": ["The crystal is so anisotropic that its polycrystal's shear modulus, and what follows from that, is only a rough guide.", "The remaining notes are on the crystal's structure and ground state.", "The crystal's relaxation moved far from the starting structure."]}, "run_times": {"this_property": ["r²SCAN relaxation in a fixed cell for the elastic constants, 13 runs (15 atoms, 75 k-points): from 14 s (5 steps) to 31 s (6 steps) on 16 vCPUs, summing to 4.2 min."]}}